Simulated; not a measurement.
{"film": "amorphous In–Ga–Zn oxide (In:Ga:Zn = 4:2:3)", "defect": "one H in an oxygen vacancy", "method": "Plane-wave PAW DFT in VASP 6.6.1, with the potentials In_d, Ga_d_GW, Zn, O and H, at 450 eV, in a periodic amorphous cell of about 72 metal atoms, made self-consistent at the one k-point (¼, ¼, ¼). Each run begins with a rough one in PBEsol, which in a charged cell gives a BRMIX warning, as it starts from neutral atoms. Every run is a single point at a structure that r²SCAN relaxed in our DFT code, in a cell that a learned potential had quenched. A defect's structure is a minimum from a search about one site. It needn't be the lowest there, nor its charge the stable one. The cell has one defect for about 100 O, and a uniform background cancels any charge. Its O are matched to the perfect film's by the least movement, which also names any vacant site, and a distance from the defect is from the nearest of that site and its H. r²SCAN and LAK are meta-GGAs, and HSE06 is a screened hybrid. A shift is a core electron's binding energy, as XPS sees it, less its element's mean in the perfect cell. An initial-state shift has no hole, and is that of the depth of r²SCAN's 1s level, for the metals too. A shift with the hole comes from the cost in total energy of taking an electron from one atom's O 1s, In 3d, Ga 2p or Zn 2p shell and out of the cell, while the valence electrons relax, without spin, and the atoms and the other core electrons are held. That cost less the 1s level's depth is set against its mean over eight O, or two atoms of that metal, drawn at random from the perfect cell, and the difference is added to the initial-state shift. A defect's cell is aligned with the perfect one on the levels of the half of the atoms that lie furthest from the defect. The atoms described are any hydroxyl's O, the nearest metal to any H on metal and, where electrons are trapped, the nearby metal or pair of metals whose spheres gain most s electrons in r²SCAN. Beside an H, those must also match the metals that hold the electrons in our DFT code. If that leaves no O or no metal, the most changed one is added, which is that within 4 Å whose 1s level the defect moves most, up or down. In, Ga and Zn count as bonded to O within 2.65, 2.35 and 2.5 Å, and to H within 2.45, 2.2 and 2.25, and H to O within 1.3.", "film's_making": "The film is modelled by 6 cubic, periodic and stoichiometric cells of 168 atoms, with no surface and no hydrogen of their own. A learned potential cooled each from a melt, at 10 K/ps from 1,900 to 700 K, at no pressure. 2 more of this film's cells were dropped for beginning to crystallise. r²SCAN relaxed the cells to zero pressure, though a cube keeps a shear stress of about 1 GPa, and aged them: it put a vacancy (neutral, and +2) or a proton at each O, or a hydride beside each metal atom, relaxed, undid that and relaxed again, and kept any form that was over 0.04 eV lower with no O–O or metal–metal bond. A wider search can still find lower ones. A sputtered or ALD film isn't made so, and its structure may differ.", "known_errors": "An initial-state shift can have the wrong sign beside a defect: in our first 450 or so defects, r²SCAN's hole added 0.4 to 1.0 eV at a hydroxyl, and took 0.3 to 1.0 eV from a metal with trapped electrons, 0.2 ± 0.1 from a hydride's metal and 0.1 ± 0.2 from an O beside a vacancy. Beside a charged defect that was alone, with no free carriers, the shifts would be roughly 0.2 eV higher for each positive charge and lower for each negative one, which can be 100% of them, and that isn't added. The few drawn atoms leave the zero of the shifts with a hole unsure by about 0.04 eV, or 8% of a shift of 0.5 eV. In five defects' cells, a cutoff of 600 eV or four k-points moved r²SCAN's shifts by at most 0.01 eV, or 2% of their mean size. Between gases, such shifts were within about 5% of those of PySCF with all electrons, though each metal had only two or three gases. No larger cell was tried, and no second code has repeated a film.", "lab_check": "Against hydroxyls' measured O 1s shifts in eight crystalline hydroxides and oxyhydroxides, r²SCAN's were 14% (0.16 eV) off on average, mostly too small, which passes our bar of 25%. LAK's and HSE06's were 12% off. In amorphous InGaZnO₄, ZnGa₂O₄ and ZnAl₂O₄, seven separations of O 1s from a metal's line, less the same in that metal's own oxide, were 92% (0.23 eV) off in r²SCAN, which misses that bar, though the sources themselves scatter by 0.1 to 0.3 eV. The shifts of metal–metal bonds in GaSe and InSe had the right sign and were 33% too small, but are too few for a test. No shift at a vacancy or a hydride was checked.", "series": "XPS shifts: single H atoms in oxygen vacancies in amorphous In–Ga–Zn oxide (In:Ga:Zn = 4:2:3)", "cell": {"name": "cell 6, site 86", "atoms_with_no_defect": "In32 Ga16 Zn24 O96", "side_Å": 13.03, "film's_density_g/cm³": 6.04}, "charge": "+1", "hydrogen_is": "H on metal", "metals_about_the_vacant_site_in_the_perfect_film": "InGaZn", "atoms_within_4_Å_of_the_defect_or_described_below,_by_their_numbers_in_this_cell,_xyz_in_Å": "the vacant site: 0.09 0.31 0.41; H 167: 0.00 0.00 0.00; Ga 47: -1.10 -1.10 -0.18; Zn 53: -0.78 1.99 -0.97; In 9: 0.89 0.65 2.81; O 157: -1.84 2.32 0.67; O 85: -1.20 0.15 2.89; O 126: -0.92 -2.64 0.85; O 76: -2.73 -0.78 0.79; O 144: -1.74 -1.59 -1.81; O 159: 0.34 1.50 -2.55; Zn 62: 1.90 2.70 0.75; O 146: 1.77 -1.34 2.44; O 100: 2.78 1.12 1.93; O 141: -2.39 1.29 -1.75; O 120: 3.04 -1.06 -0.25; O 123: 0.77 2.81 2.34; O 137: 0.61 3.40 -0.58; In 25: -3.02 1.06 1.73; Zn 58: -1.79 -1.77 2.52; Ga 37: 3.30 -0.71 1.55; Zn 61: -0.94 3.60 1.69; O 81: 3.09 2.22 -0.68; Zn 64: 3.50 0.41 -1.35; In 18: 0.83 -3.28 1.86; Zn 63: -2.68 -0.22 -2.91", "atoms": [{"line": "O 1s of atom 76", "is": "the most changed O within 4 Å", "neighbours_(and_how_many_O_each_metal_has)": "Ga at 1.93 Å (3 O), In at 2.07 Å (4 O), In at 2.09 Å (5 O), Zn at 2.21 Å (5 O)", "from_the_defect_Å": 2.95, "in_the_perfect_film": "Ga at 1.92 Å (4 O), In at 2.03 Å (4 O), In at 2.11 Å (5 O), Zn at 2.38 Å (5 O)", "moved_from_there_Å": 0.14, "initial-state_shift_in_r²SCAN_eV": 0.47, "of_which_the_change_from_the_perfect_film_eV": 0.27, "shift_with_the_hole_eV": {"r²SCAN": 0.49, "LAK": 0.48, "HSE06": 0.51}}, {"line": "Ga 2p of atom 47", "is": "the nearest metal to an H on metal", "neighbours": "O at 1.81, 1.87 and 1.93 Å; H at 1.56 Å; nearest metal Zn at 2.87 Å", "from_the_defect_Å": 1.56, "in_the_perfect_film": "O at 1.83, 1.83, 1.87 and 1.92 Å; nearest metal Zn at 2.92 Å", "moved_from_there_Å": 0.09, "initial-state_shift_in_r²SCAN_eV": 0.33, "of_which_the_change_from_the_perfect_film_eV": 0.33, "shift_with_the_hole_eV": {"r²SCAN": 0.21, "LAK": 0.22, "HSE06": 0.18}}], "other_atoms_within_4_Å": {"columns": "the atom (and its neighbours), its distance from the defect in Å, its initial-state shift in r²SCAN, and the change in that from the perfect film, in eV", "rows": ["Zn 53 (4 O, was 5 O) 2.35 -0.27 0.47", "In 9 (5 O, was 6 O) 2.55 0.60 0.38", "O 157 (InZn2, was InGaZn2) 2.80 -0.58 -0.01", "O 85 (In3Zn) 2.80 0.53 0.11", "O 126 (In2GaZn) 2.92 0.13 -0.06", "O 144 (InGaZn) 2.97 0.00 0.09", "O 159 (InGaZn) 2.98 -0.27 0.19", "Zn 62 (4 O) 3.03 0.57 0.19", "O 146 (In2Ga) 3.11 0.29 0.11", "O 100 (In2GaZn) 3.20 0.46 0.19", "O 141 (GaZn2) 3.23 -0.74 0.20", "O 120 (Ga2Zn) 3.23 0.16 0.11", "O 123 (In2Zn2) 3.24 0.43 0.10", "O 137 (InZn3) 3.28 -0.23 0.04", "In 25 (5 O) 3.46 -0.09 0.02", "Zn 58 (5 O) 3.50 0.10 0.10", "Ga 37 (5 O) 3.56 0.35 0.08", "Zn 61 (4 O) 3.68 -0.32 -0.03", "O 81 (InZn3) 3.72 0.06 0.09", "Zn 64 (4 O) 3.77 0.10 0.01", "In 18 (6 O) 3.86 -0.15 0.08", "Zn 63 (5 O, was 4 O) 3.96 -0.22 0.03"]}, "initial-state_shifts_in_r²SCAN_of_the_cell's_95_O": {"mean_change_from_the_perfect_film_of_the_13_within_4_Å_eV": 0.11, "greatest_eV": {"here": 0.79, "at_the_same_sites_in_the_perfect_film": 0.78}, "number_over_+0.8_eV": {"here": 0, "at_the_same_sites_in_the_perfect_film": 0}}, "rough_addition_to_the_shifts_beside_the_defect_if_it_were_alone,_with_no_background_or_free_carriers,_as_a_point_charge_in_the_film's_calculated_static_permittivity_eV": 0.2, "mean_seconds_for_one_hole_on_16_vCPUs,_with_the_last_two_starting_from_r²SCAN's_orbitals": {"the start in PBEsol": 262, "r²SCAN": 415, "LAK": 478, "HSE06": 2458}, "run_times": ["r²SCAN ground state, with core levels and field gradients, in VASP, 2 runs (168 atoms): 496 to 768 s each on 16 vCPUs (AMD EPYC, Intel Xeon).", "single points with a core hole in r²SCAN, then LAK, then HSE06, in VASP, 2 runs (168 atoms): 3,216 to 4,013 s each on 16 vCPUs (Intel Xeon).", "LAK ground state, with core levels and field gradients, in VASP (168 atoms): 1,084 s on 16 vCPUs (AMD EPYC).", "HSE06 ground state, with core levels and field gradients, in VASP (168 atoms): 3,351 s on 16 vCPUs (AMD EPYC)."]}